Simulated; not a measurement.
{"formula": "LaAgAu2", "space_group": "Pmmn", "property": "orbital make-up of the electronic states", "method": {"name": "r²SCAN, with Löwdin's projections of the states", "program": "our DFT code", "known_error": "In our tests on 61 crystals, our DFT code and VASP agreed within 0.05 eV on a centre and 1 point on a share nine times in ten, but another choice of orbitals often changes a share by 10 to 60% of itself, and typically moves a centre by 0.1 eV, or by 0.3 for an early metal's d and 0.7 for a metal's p."}, "notes": ["Our DFT code projects the states on free atoms' orbitals, made orthogonal by Löwdin's method, and our own script averages over energy, so counts and shares are approximate.", "A shell's centre is the mean energy of the middle 80% of its filled states, over all its element's atoms, and its marks are the means around their 10% and 90% points. Its count includes its share of the bonds, so a formally empty shell has one too.", "Energies are from the Fermi level, and states are counted down to −12 eV, or −17 for La 5d. A shell may have gaps between its marks, so its centre is a mean and needn't be a level. Weight in a distant band can pull a mark far out, and the centre too.", "Densities of states are of both spins, and are converged to about 5%, except beside narrow peaks and in dips. Those at the Fermi level are averaged over about 0.1 eV, so beside a steep edge they take in its tail.", "The rest of the states lies in shells that aren't named, such as most elements' outer s, or in no orbital, as between the atoms. Most metals' empty p shells aren't projected on, so their neighbours' counts and shares take in part of that weight.", "The d shell of La is wide enough to take in part of the neighbours' states, so its weight in the filled states and at the Fermi level can be too high.", "The f shell of La is empty in the free atom, so its count is mixed in from other states, and its weight in the filled states and at the Fermi level depends much on the projection.", "These states are calculated without spin–orbit coupling, which would split Au 5d."], "structure": {"origin_choice": 2, "cell": {"a": 4.806, "b": 7.023, "c": 5.387}, "sites": [["La", "2a", 0.25, 0.25, 0.1795], ["Ag", "2b", 0.25, 0.75, 0.2673], ["Au", "4e", 0.25, 0.4785, 0.6853]], "relaxed_in": "r²SCAN", "starting_structure": "a calculated one from the Open Quantum Materials Database"}, "values": {"filled_shells": {"La 5d": {"electrons_per_atom": 2.3, "centre_eV": -2.91, "lower_mark_eV": -6.0, "upper_mark_eV": -0.3}, "La 4f": {"electrons_per_atom": 0.2, "centre_eV": -2.83, "lower_mark_eV": -5.5, "upper_mark_eV": -0.3}, "Ag 4d": {"electrons_per_atom": 9.8, "centre_eV": -4.7, "lower_mark_eV": -5.9, "upper_mark_eV": -3.5}, "Au 5d": {"electrons_per_atom": 9.6, "centre_eV": -4.66, "lower_mark_eV": -5.8, "upper_mark_eV": -3.5}}, "states_at_the_fermi_level_per_eV_per_atom": 0.42, "mean_states_per_eV_per_atom_in_ranges_from_the_fermi_level": {"−1.5 to 0 eV": 0.32, "−0.3 to 0 eV": 0.36, "0 to 0.3 eV": 0.52, "0 to 1.5 eV": 0.6}, "shares_at_the_fermi_level_percent": {"La 5d": 49, "Au 5d": 6, "La 4f": 5, "Ag 4d": 2, "the rest": 38}, "states_at_the_fermi_level_per_eV_per_atom_of_its_element": {"La 5d": 0.84, "La 4f": 0.091, "Ag 4d": 0.031, "Au 5d": 0.048}}, "ground_state": {"method": "r²SCAN", "program": "our DFT code", "energy_above_hull_meV_per_atom": 31, "magnetic_order": "none"}, "notes_on_the_results": {"notes": ["Within 1.5 eV of the Fermi level the density of states, per eV and atom and averaged over about 0.1 eV, is highest (0.74) at +1.45 eV. Within 1.5 eV of the Fermi level it is lowest (0.29) at −0.75 eV."]}, "run_times": {"this_property": ["Our DFT code, r²SCAN single point with density of states (8 atoms, 280 k-points, 1,680-point k-mesh for the density of states): 29 s on 16 vCPUs (AMD EPYC)."]}}